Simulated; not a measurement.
{"material": "amorphous SiO₂/largely crystalline HfO₂ with an oxide layer of 50% In and 50% Nb", "family": "dipole layers between amorphous silica and largely crystalline hafnia", "design": {"dopant": "Nb", "codopant": "In", "share": 50}, "added_cations_1e14_per_cm2": {"In": 3.63, "Nb": 3.63}, "method": "Learned potentials made this structure. NEP89 quenched the two films, and PET-MAD relaxed them, and then, with every mass set to 25 u, melted the middle of the stack at 5000 K, held it at 3200 K for 4.5 ps, cooled it to 1400 K in 9 ps and then to 100 K, and relaxed it. r²SCAN at 500 eV (PAW, Γ point, dipole correction) then relaxed it for up to 12 steps, towards 0.12 eV/Å. Atoms tagged 0 stayed where the potentials put them, and those tagged 2 moved as one body. The undoped stacks' and crystalline oxides' values were calculated beforehand in the DFT code, with the same PAW files. A threshold shift is the vacuum step of a blank, which is the same stack with a layer of HfO₂, less this stack's.", "check_against_measurements": "This method missed its check: for six elements, differences between mean shifts were 0.32 V off, where 0.25 was allowed and predicting no change gives 0.44. That supports a large change's direction, and not its size. The other quantities are unchecked. No measured shift was compared for In. No measured shift was compared for Nb.", "limits": "There is no silicon channel, gate metal or fixed charge, and the layer was put at the interface by hand. The potentials have no explicit long-range electrostatics. PET-MAD's energies favour large dipoles more than r²SCAN's do, so it probably exaggerates differences between layers. The slab's free faces can set its gap. The melt's height is fixed by an assumed volume for each oxide, which the added thickness mostly repeats.", "note": "This is one small glass. Its step scatters from glass to glass by 0.6 to 1.2 V, depending on the layer, so only the mean of many is a prediction. A state's shares are as the DFT code divides it among the atoms, and another division would give other shares.", "zero_of_the_shifts": "The blank only adds HfO₂ to HfO₂, which should shift nothing, yet its vacuum step lies 0.26 ± 0.05 V from that of the stack with no layer, for an unknown cause. So the zero of these shifts is unsure by about that much, and those from the blank were mostly more negative than the measured ones. This layer's mean shift is negative from the blank and positive from the stack with no layer, so the calculation doesn't show which way it moves a threshold.", "threshold_shift_of_all_cells_V": {"mean": -0.036, "standard_error": 0.068, "cells": 126, "mean_from_the_stack_with_no_layer": 0.229}, "r2SCAN": {"vacuum_step_hafnia_less_silica_eV": -1.141, "slab_gap_eV": 3.045, "highest_filled_state_shares": {"Si": 0.0, "O": 0.94, "Hf": 0.01, "In": 0.05, "Nb": 0.0}, "lowest_empty_state_shares": {"Si": 0.0, "O": 0.32, "Hf": 0.03, "In": 0.01, "Nb": 0.65}, "threshold_shift_V": -0.387, "largest_force_left_eV_per_angstrom": 0.118, "dopants": {"In": {"effective_coordination_number": 4.1, "oxygen_bond_angstrom": 2.093, "share_of_its_oxygens_on_Si": 0.6, "share_of_its_oxygens_on_Hf": 0.33}, "Nb": {"effective_coordination_number": 4.53, "oxygen_bond_angstrom": 1.911, "share_of_its_oxygens_on_Si": 0.24, "share_of_its_oxygens_on_Hf": 0.65}}, "Si_O_Si_bridges": 41, "oxygens_on_one_Si": 14, "O_O_bonds": 0}, "structure_from_the_learned_potentials": {"cell_angstrom": [10.5, 10.5, 30.0], "elements": "Si O O O O O O O O O Si O Si O O Si Si Si O O O O Si O O O O O Si O O Si O O O Si Si O O O O O O O O Si O Si O O Si Si Si O Si Si Si Si O O Si O O Si O O O Si O O Si O O O Hf Hf Hf O O Hf Hf O O O O Hf O O O Hf O O Hf O O O Hf O O Hf Hf Hf O Hf O O O O Hf O Hf O O O Hf Hf O O O O Hf O Hf O Hf O O O O Hf O O O O O O O Hf O O O O Hf Hf O O In In O In O O O O O Nb Nb O O O O O O O Nb In Nb O", "tags": "101111111000101100001001001001001111110001001000101111111000110011000111211211111111222211121212121221211221222221112122212122121222112111211222111111111111111111111111", "positions_angstrom": [[8.177, 5.487, 14.247], [1.604, 3.578, 8.9], [8.672, 1.609, 10.162], [0.568, 2.837, 11.568], [8.273, 5.812, 12.647], [8.648, 9.617, 10.003], [7.396, 0.196, 12.212], [5.335, 4.372, 10.618], [5.623, 9.539, 10.713], [5.848, 6.997, 9.262], [1.526, 3.075, 7.366], [8.261, 9.441, 5.635], [8.552, 1.277, 11.757], [1.726, 1.472, 7.301], [9.409, 8.121, 12.05], [9.797, 9.399, 11.168], [8.939, 3.014, 6.282], [4.393, 4.19, 7.308], [9.164, 0.213, 7.758], [5.529, 4.785, 6.25], [4.94, 1.541, 10.535], [5.599, 0.946, 6.464], [9.341, 0.075, 6.141], [1.271, 1.123, 9.789], [7.541, 5.536, 7.82], [2.897, 3.779, 6.703], [9.64, 5.182, 14.833], [0.413, 10.182, 5.879], [8.28, 0.438, 9.079], [3.288, 8.078, 12.781], [4.138, 5.215, 8.541], [7.196, 8.347, 6.268], [1.611, 6.082, 12.481], [6.858, 7.974, 12.227], [9.899, 0.297, 12.063], [10.421, 1.315, 16.209], [1.673, 10.052, 9.665], [8.358, 2.56, 12.649], [1.435, 9.415, 8.119], [3.192, 10.084, 6.231], [8.231, 4.339, 5.578], [9.91, 2.397, 17.301], [5.116, 2.912, 8.004], [6.744, 0.899, 8.794], [8.229, 6.747, 10.147], [7.1, 5.345, 6.26], [7.702, 2.66, 7.305], [7.386, 6.855, 8.764], [3.09, 10.042, 10.441], [7.171, 6.848, 5.58], [1.531, 2.673, 10.29], [4.839, 5.786, 9.853], [4.556, 3.005, 11.138], [7.311, 6.691, 14.974], [4.576, 0.017, 10.022], [8.161, 7.131, 11.737], [6.302, 9.502, 12.167], [1.708, 10.411, 6.862], [7.702, 8.119, 7.797], [9.097, 1.572, 5.49], [3.783, 3.955, 13.754], [2.212, 3.513, 13.884], [4.488, 10.1, 8.46], [6.295, 1.896, 7.602], [0.731, 9.1, 10.548], [2.415, 0.224, 13.493], [5.653, 8.899, 6.285], [4.717, 10.113, 6.851], [10.487, 3.394, 6.792], [2.986, 3.094, 10.874], [3.122, 6.571, 12.284], [3.739, 6.484, 10.793], [4.75, 5.962, 24.51], [1.094, 6.283, 20.635], [3.46, 4.585, 17.28], [6.189, 9.465, 22.983], [2.976, 0.758, 17.07], [9.119, 0.139, 19.193], [4.337, 4.382, 19.075], [7.798, 0.953, 20.469], [3.22, 7.461, 20.411], [4.043, 0.608, 18.821], [0.22, 7.58, 17.827], [5.139, 5.786, 16.991], [2.308, 5.964, 24.459], [0.939, 2.464, 22.978], [10.001, 9.464, 24.51], [5.074, 0.715, 22.692], [3.772, 9.483, 20.665], [5.254, 2.545, 18.999], [1.354, 0.99, 18.759], [10.323, 7.714, 22.695], [5.35, 9.622, 19.275], [5.075, 7.713, 22.697], [5.176, 7.651, 19.671], [10.324, 4.215, 22.694], [0.164, 2.786, 19.118], [2.308, 2.464, 24.451], [9.998, 10.313, 16.772], [8.855, 4.212, 24.087], [6.192, 2.464, 22.988], [7.774, 4.258, 20.177], [10.001, 5.963, 24.51], [7.223, 7.55, 20.14], [3.716, 5.811, 21.133], [5.074, 4.212, 22.696], [2.35, 0.711, 22.496], [3.936, 2.585, 17.282], [0.94, 5.965, 22.984], [2.309, 9.467, 24.457], [3.602, 4.211, 24.084], [7.56, 2.466, 24.466], [7.602, 4.209, 22.503], [6.457, 2.511, 20.857], [2.838, 4.135, 20.455], [0.268, 9.622, 18.846], [7.602, 0.719, 22.503], [1.29, 2.495, 20.861], [7.601, 7.713, 22.502], [4.75, 9.463, 24.507], [3.602, 0.712, 24.082], [1.511, 1.419, 15.956], [6.189, 5.962, 22.986], [6.612, 5.821, 20.927], [3.604, 7.712, 24.085], [7.559, 9.467, 24.457], [6.652, 9.58, 20.842], [2.352, 4.215, 22.498], [1.136, 9.622, 20.659], [8.854, 7.713, 24.086], [10.003, 2.462, 24.507], [10.323, 0.713, 22.692], [2.083, 8.38, 15.263], [1.793, 4.032, 18.64], [4.75, 2.461, 24.51], [3.833, 2.386, 20.57], [4.613, 7.574, 15.034], [2.613, 0.692, 20.437], [7.56, 5.965, 24.459], [6.547, 0.842, 18.842], [9.423, 8.087, 20.048], [2.352, 7.713, 22.501], [0.939, 9.464, 22.982], [8.855, 0.713, 24.086], [9.891, 1.676, 14.703], [4.06, 5.52, 13.221], [0.984, 1.712, 13.257], [7.77, 2.322, 14.579], [6.885, 3.618, 18.599], [1.022, 5.271, 14.214], [4.334, 4.239, 15.256], [7.063, 1.033, 15.895], [7.101, 4.301, 14.597], [2.006, 5.717, 16.113], [8.232, 6.154, 19.081], [5.499, 6.046, 15.234], [10.158, 6.5, 19.381], [2.894, 6.795, 18.387], [9.028, 2.504, 20.384], [4.669, 2.987, 12.794], [6.973, 8.771, 18.284], [5.258, 9.829, 13.35], [9.851, 4.604, 19.636], [4.024, 10.214, 15.839], [1.954, 7.564, 16.888], [7.88, 10.374, 17.29], [3.554, 9.415, 14.123], [2.151, 9.322, 17.791]]}, "structure_after_r2SCAN": {"cell_angstrom": [10.5, 10.5, 30.0], "elements": "Si O O O O O O O O O Si O Si O O Si Si Si O O O O Si O O O O O Si O O Si O O O Si Si O O O O O O O O Si O Si O O Si Si Si O Si Si Si Si O O Si O O Si O O O Si O O Si O O O Hf Hf Hf O O Hf Hf O O O O Hf O O O Hf O O Hf O O O Hf O O Hf Hf Hf O Hf O O O O Hf O Hf O O O Hf Hf O O O O Hf O Hf O Hf O O O O Hf O O O O O O O Hf O O O O Hf Hf O O In In O In O O O O O Nb Nb O O O O O O O Nb In Nb O", "tags": "101111111000101100001001001001001111110001001000101111111000110011000111211211111111222211121212121221211221222221112122212122121222112111211222111111111111111111111111", "positions_angstrom": [[8.23, 5.576, 14.238], [1.604, 3.578, 8.9], [8.69, 1.629, 10.13], [0.567, 2.884, 11.54], [8.337, 5.864, 12.635], [8.662, 9.632, 10.012], [7.421, 0.237, 12.182], [5.346, 4.394, 10.611], [5.661, 9.559, 10.673], [5.848, 6.997, 9.262], [1.526, 3.075, 7.366], [8.261, 9.441, 5.635], [8.572, 1.32, 11.73], [1.726, 1.472, 7.301], [9.437, 8.167, 12.067], [9.818, 9.441, 11.176], [8.939, 3.014, 6.282], [4.393, 4.19, 7.308], [9.164, 0.213, 7.758], [5.529, 4.785, 6.25], [4.941, 1.556, 10.534], [5.599, 0.946, 6.464], [9.341, 0.075, 6.141], [1.299, 1.132, 9.794], [7.541, 5.536, 7.82], [2.897, 3.779, 6.703], [9.678, 5.249, 14.85], [0.413, 10.182, 5.879], [8.28, 0.438, 9.079], [3.298, 8.141, 12.702], [4.138, 5.215, 8.541], [7.196, 8.347, 6.268], [1.61, 6.146, 12.47], [6.89, 8.01, 12.205], [9.915, 0.346, 12.055], [10.56, 1.474, 16.174], [1.692, 10.058, 9.663], [8.366, 2.613, 12.602], [1.435, 9.415, 8.119], [3.192, 10.084, 6.231], [8.231, 4.339, 5.578], [10.091, 2.544, 17.292], [5.116, 2.912, 8.004], [6.744, 0.899, 8.794], [8.247, 6.776, 10.136], [7.1, 5.345, 6.26], [7.702, 2.66, 7.305], [7.386, 6.855, 8.764], [3.108, 10.039, 10.438], [7.171, 6.848, 5.58], [1.547, 2.685, 10.284], [4.836, 5.796, 9.844], [4.569, 3.025, 11.131], [7.378, 6.805, 14.93], [4.588, 0.028, 10.017], [8.201, 7.175, 11.722], [6.338, 9.54, 12.127], [1.708, 10.411, 6.862], [7.702, 8.119, 7.797], [9.097, 1.572, 5.49], [3.825, 4.045, 13.72], [2.251, 3.626, 13.855], [4.488, 10.1, 8.46], [6.295, 1.896, 7.602], [0.744, 9.124, 10.552], [2.44, 0.306, 13.404], [5.653, 8.899, 6.285], [4.717, 10.113, 6.851], [10.487, 3.394, 6.792], [2.996, 3.121, 10.873], [3.118, 6.626, 12.24], [3.711, 6.501, 10.745], [5.022, 6.075, 24.454], [1.322, 6.388, 20.582], [3.601, 4.685, 17.228], [6.461, 9.578, 22.928], [3.118, 0.879, 17.004], [9.306, 0.195, 19.16], [4.546, 4.489, 18.988], [8.0, 1.058, 20.413], [3.448, 7.57, 20.363], [4.23, 0.683, 18.723], [0.388, 7.689, 17.745], [5.235, 5.926, 16.908], [2.581, 6.077, 24.403], [1.211, 2.577, 22.922], [10.273, 9.577, 24.454], [5.346, 0.828, 22.636], [4.014, 9.602, 20.621], [5.464, 2.652, 18.9], [1.546, 1.1, 18.71], [10.595, 7.827, 22.64], [5.56, 9.714, 19.212], [5.348, 7.826, 22.641], [5.396, 7.753, 19.605], [10.597, 4.328, 22.638], [0.384, 2.9, 19.095], [2.581, 2.577, 24.396], [10.163, 10.464, 16.724], [9.127, 4.326, 24.031], [6.464, 2.577, 22.933], [7.992, 4.363, 20.109], [10.273, 6.076, 24.454], [7.455, 7.647, 20.042], [3.96, 5.918, 21.057], [5.347, 4.326, 22.64], [2.622, 0.825, 22.441], [4.106, 2.69, 17.226], [1.212, 6.078, 22.928], [2.581, 9.581, 24.401], [3.875, 4.324, 24.029], [7.832, 2.58, 24.41], [7.875, 4.322, 22.447], [6.687, 2.63, 20.792], [3.085, 4.245, 20.397], [0.465, 9.722, 18.802], [7.874, 0.832, 22.447], [1.542, 2.607, 20.808], [7.874, 7.827, 22.446], [5.022, 9.576, 24.452], [3.875, 0.825, 24.026], [1.648, 1.569, 15.889], [6.461, 6.076, 22.93], [6.867, 5.937, 20.866], [3.876, 7.825, 24.03], [7.831, 9.58, 24.401], [6.887, 9.679, 20.776], [2.625, 4.328, 22.442], [1.375, 9.728, 20.595], [9.126, 7.826, 24.03], [10.275, 2.575, 24.451], [10.595, 0.826, 22.636], [2.128, 8.459, 15.178], [1.992, 4.158, 18.604], [5.022, 2.574, 24.455], [4.076, 2.481, 20.482], [4.647, 7.674, 14.953], [2.847, 0.798, 20.371], [7.832, 6.078, 24.403], [6.747, 0.94, 18.786], [9.67, 8.16, 20.005], [2.624, 7.826, 22.446], [1.212, 9.577, 22.926], [9.127, 0.826, 24.031], [9.97, 1.855, 14.696], [4.087, 5.6, 13.169], [1.037, 1.818, 13.238], [7.829, 2.433, 14.545], [7.1, 3.728, 18.53], [1.07, 5.382, 14.242], [4.4, 4.337, 15.208], [7.182, 1.154, 15.898], [7.132, 4.406, 14.552], [2.101, 5.81, 16.105], [8.472, 6.253, 18.985], [5.563, 6.159, 15.149], [10.392, 6.588, 19.309], [3.057, 6.941, 18.352], [9.248, 2.591, 20.311], [4.693, 3.04, 12.784], [7.183, 8.857, 18.214], [5.284, 9.886, 13.287], [10.07, 4.708, 19.638], [4.073, 10.326, 15.717], [2.114, 7.684, 16.825], [8.064, 10.466, 17.228], [3.569, 9.494, 14.031], [2.301, 9.444, 17.698]]}, "run_times": ["melt and quench of 2 cells with the learned potential PET-MAD, 64 runs (168 atoms): 4,223 to 6,777 s each on 4 vCPUs (AMD EPYC).", "r²SCAN relaxation, 127 runs (168 atoms): 143 to 1,041 s each on 16 vCPUs (AMD EPYC, Intel Xeon).", "HSE06 single point, 4 runs (168 atoms): 606 to 761 s each on 16 vCPUs (AMD EPYC, Intel Xeon)."]}